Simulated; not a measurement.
{"material": "amorphous SiO₂/largely crystalline HfO₂ with an oxide layer of Tl", "family": "dipole layers between amorphous silica and largely crystalline hafnia", "design": {"dopant": "Tl", "codopant": null, "share": 50}, "added_cations_1e14_per_cm2": {"Tl": 7.26}, "method": "Learned potentials made this structure. NEP89 quenched the two films, and PET-MAD relaxed them, and then, with every mass set to 25 u, melted the middle of the stack at 5000 K, held it at 3200 K for 4.5 ps, cooled it to 1400 K in 9 ps and then to 100 K, and relaxed it. r²SCAN at 500 eV (PAW, Γ point, dipole correction) then relaxed it for up to 12 steps, towards 0.12 eV/Å. Atoms tagged 0 stayed where the potentials put them, and those tagged 2 moved as one body. The undoped stacks' and crystalline oxides' values were calculated beforehand in the DFT code, with the same PAW files. A threshold shift is the vacuum step of a blank, which is the same stack with a layer of HfO₂, less this stack's.", "check_against_measurements": "This method missed its check: for six elements, differences between mean shifts were 0.32 V off, where 0.25 was allowed and predicting no change gives 0.44. That supports a large change's direction, and not its size. The other quantities are unchecked. No measured shift was compared for Tl.", "limits": "There is no silicon channel, gate metal or fixed charge, and the layer was put at the interface by hand. The potentials have no explicit long-range electrostatics. PET-MAD's energies favour large dipoles more than r²SCAN's do, so it probably exaggerates differences between layers. The slab's free faces can set its gap. The melt's height is fixed by an assumed volume for each oxide, which the added thickness mostly repeats.", "note": "This is one small glass. Its step scatters from glass to glass by 0.6 to 1.2 V, depending on the layer, so only the mean of many is a prediction. A state's shares are as the DFT code divides it among the atoms, and another division would give other shares.", "zero_of_the_shifts": "The blank only adds HfO₂ to HfO₂, which should shift nothing, yet its vacuum step lies 0.26 ± 0.05 V from that of the stack with no layer, for an unknown cause. So the zero of these shifts is unsure by about that much, and those from the blank were mostly more negative than the measured ones.", "threshold_shift_of_all_cells_V": {"mean": -1.111, "standard_error": 0.082, "cells": 122, "mean_from_the_stack_with_no_layer": -0.859}, "r2SCAN": {"vacuum_step_hafnia_less_silica_eV": 1.254, "slab_gap_eV": 2.451, "highest_filled_state_shares": {"O": 0.63, "Si": 0.0, "Hf": 0.02, "Tl": 0.34}, "lowest_empty_state_shares": {"O": 0.65, "Si": 0.34, "Hf": 0.0, "Tl": 0.01}, "threshold_shift_V": -2.944, "largest_force_left_eV_per_angstrom": 0.392, "dopants": {"Tl": {"effective_coordination_number": 3.72, "oxygen_bond_angstrom": 2.606, "share_of_its_oxygens_on_Si": 0.5, "share_of_its_oxygens_on_Hf": 0.54}}, "Si_O_Si_bridges": 45, "oxygens_on_one_Si": 5, "O_O_bonds": 0}, "structure_from_the_learned_potentials": {"cell_angstrom": [10.5, 10.5, 29.0], "elements": "O O O O O O O O O Si O O Si Si O Si Si Si O O O O O O O Si O O O O O Si O O O O O O O O O O Si Si Si O Si O O O Si O O O Si Si O O Si Si Si O Si O Si Si O O Si O Si Si O Hf O O O O O O O Hf Hf O O O Hf Hf O Hf O O O Hf Hf O Hf O O O Hf O O O O O O Hf O O O O Hf O O Hf O Hf Hf O O O O Hf O Hf O O O O O Hf O Hf Hf O Hf Hf O Hf O Hf O O Tl Tl O O Tl O Tl Tl O Tl Tl Tl", "tags": "100100010010101110101101110110001101111000110010000000101110111110110000222121121221112121122211111112121211212221111122122112111222221221222122111111111111", "positions_angstrom": [[2.89, 2.059, 10.172], [7.977, 2.748, 6.866], [0.426, 9.484, 7.448], [7.54, 8.806, 14.396], [2.584, 2.646, 5.738], [4.185, 0.449, 6.2], [9.515, 9.741, 5.262], [1.776, 5.874, 9.955], [2.039, 4.202, 7.765], [7.746, 1.691, 8.062], [10.213, 10.018, 12.299], [6.371, 1.012, 7.605], [2.246, 0.75, 9.412], [0.568, 9.525, 5.822], [5.533, 2.379, 14.694], [5.298, 5.032, 9.698], [1.834, 6.954, 11.192], [9.56, 9.828, 8.236], [3.122, 9.898, 9.6], [1.297, 8.131, 5.325], [8.541, 6.046, 10.177], [5.251, 8.61, 10.624], [8.597, 4.931, 5.625], [7.566, 4.085, 11.542], [7.583, 2.197, 9.624], [4.319, 1.927, 10.854], [0.085, 3.268, 6.237], [0.408, 4.615, 14.376], [5.525, 6.037, 10.952], [8.351, 9.051, 7.481], [9.152, 0.88, 8.066], [5.559, 10.349, 6.858], [4.169, 1.799, 12.437], [1.187, 8.345, 10.756], [2.138, 6.81, 7.5], [0.861, 0.47, 10.135], [9.544, 9.299, 9.748], [6.666, 1.769, 12.195], [1.142, 6.399, 12.524], [9.245, 4.48, 8.208], [2.243, 1.184, 7.891], [7.773, 6.522, 7.576], [0.065, 5.313, 13.032], [4.918, 7.429, 11.703], [9.147, 3.828, 6.7], [1.614, 5.299, 5.442], [5.495, 1.467, 13.436], [8.038, 7.598, 5.239], [1.598, 0.23, 5.489], [6.657, 4.666, 8.835], [1.607, 3.85, 6.246], [4.051, 5.562, 8.758], [10.165, 6.702, 6.605], [6.602, 9.758, 5.718], [6.914, 2.759, 10.967], [1.216, 6.734, 6.165], [5.391, 7.799, 13.202], [9.016, 6.032, 12.843], [4.726, 9.725, 9.599], [2.69, 1.112, 6.322], [8.778, 5.14, 11.507], [3.346, 7.184, 11.666], [0.214, 9.632, 10.861], [5.178, 0.728, 10.14], [5.945, 8.946, 14.416], [8.066, 5.465, 8.756], [5.266, 3.346, 10.473], [10.204, 4.348, 11.674], [8.619, 6.443, 6.203], [5.19, 9.317, 8.09], [2.451, 5.576, 8.513], [8.099, 9.102, 5.869], [5.564, 3.891, 21.944], [4.094, 7.392, 23.331], [2.798, 2.145, 23.706], [4.472, 7.25, 17.987], [5.241, 9.141, 23.757], [6.961, 3.889, 18.128], [9.721, 4.026, 18.026], [8.094, 3.893, 21.754], [4.494, 3.864, 17.978], [6.68, 5.641, 22.234], [1.43, 2.144, 22.231], [1.724, 3.973, 18.13], [6.913, 5.649, 20.097], [9.441, 5.632, 19.983], [1.431, 9.143, 22.229], [0.41, 5.634, 18.595], [10.492, 2.141, 23.758], [3.119, 0.382, 19.592], [6.965, 7.32, 18.057], [2.799, 9.146, 23.704], [2.798, 5.647, 23.705], [4.094, 0.391, 23.334], [8.348, 3.881, 19.614], [1.722, 2.16, 20.054], [3.074, 3.849, 19.614], [1.756, 0.407, 18.131], [9.723, 0.33, 18.072], [4.223, 5.596, 19.897], [5.633, 9.099, 18.091], [2.844, 7.393, 21.746], [9.75, 7.311, 18.113], [5.239, 5.641, 23.756], [9.443, 9.116, 19.848], [8.048, 5.644, 23.71], [6.915, 2.116, 20.08], [5.697, 2.117, 18.451], [0.314, 3.894, 21.944], [6.901, 9.134, 19.966], [0.315, 7.394, 21.944], [10.492, 9.143, 23.757], [9.345, 7.393, 23.336], [9.422, 2.152, 19.736], [0.379, 2.062, 16.265], [5.678, 5.62, 18.497], [0.567, 9.074, 16.299], [0.427, 9.12, 18.323], [4.093, 3.89, 23.334], [8.094, 0.393, 21.752], [1.735, 9.114, 20.044], [8.05, 2.145, 23.711], [8.095, 7.392, 21.752], [0.428, 2.16, 18.243], [1.704, 5.629, 20.143], [6.681, 2.143, 22.236], [4.244, 9.117, 19.64], [6.993, 0.42, 18.013], [4.504, 0.466, 17.979], [2.844, 0.393, 21.748], [5.566, 0.393, 21.944], [9.347, 0.392, 23.335], [0.315, 0.393, 21.94], [1.429, 5.644, 22.23], [3.121, 7.381, 19.605], [5.241, 2.142, 23.761], [6.682, 9.142, 22.234], [8.321, 0.345, 19.582], [5.568, 7.392, 21.943], [9.344, 3.892, 23.338], [8.05, 9.145, 23.709], [8.299, 7.422, 19.608], [2.841, 3.893, 21.75], [10.491, 5.643, 23.759], [8.832, 0.384, 15.75], [8.943, 3.676, 15.638], [1.754, 7.262, 18.127], [4.256, 2.14, 19.871], [7.847, 9.319, 12.015], [5.517, 10.358, 13.643], [3.406, 3.61, 15.572], [2.567, 7.458, 15.76], [5.349, 8.88, 15.91], [0.552, 1.799, 13.144], [9.159, 7.317, 15.534], [2.06, 0.361, 15.7]]}, "structure_after_r2SCAN": {"cell_angstrom": [10.5, 10.5, 29.0], "elements": "O O O O O O O O O Si O O Si Si O Si Si Si O O O O O O O Si O O O O O Si O O O O O O O O O O Si Si Si O Si O O O Si O O O Si Si O O Si Si Si O Si O Si Si O O Si O Si Si O Hf O O O O O O O Hf Hf O O O Hf Hf O Hf O O O Hf Hf O Hf O O O Hf O O O O O O Hf O O O O Hf O O Hf O Hf Hf O O O O Hf O Hf O O O O O Hf O Hf Hf O Hf Hf O Hf O Hf O O Tl Tl O O Tl O Tl Tl O Tl Tl Tl", "tags": "100100010010101110101101110110001101111000110010000000101110111110110000222121121221112121122211111112121211212221111122122112111222221221222122111111111111", "positions_angstrom": [[2.928, 2.035, 10.182], [7.977, 2.748, 6.866], [0.426, 9.484, 7.448], [7.385, 8.398, 14.454], [2.584, 2.646, 5.738], [4.185, 0.449, 6.2], [9.515, 9.741, 5.262], [1.703, 5.787, 9.92], [2.039, 4.202, 7.765], [7.746, 1.691, 8.062], [10.251, 9.766, 12.295], [6.371, 1.012, 7.605], [2.249, 0.746, 9.427], [0.568, 9.525, 5.822], [5.705, 1.952, 14.755], [5.291, 4.968, 9.677], [1.775, 6.936, 11.093], [9.56, 9.828, 8.236], [3.141, 9.902, 9.595], [1.297, 8.131, 5.325], [8.55, 6.041, 10.166], [5.27, 8.559, 10.56], [8.597, 4.931, 5.625], [7.587, 4.072, 11.536], [7.6, 2.219, 9.604], [4.353, 1.876, 10.873], [0.085, 3.268, 6.237], [0.306, 4.895, 14.495], [5.533, 5.96, 10.91], [8.351, 9.051, 7.481], [9.152, 0.88, 8.066], [5.559, 10.349, 6.858], [4.253, 1.703, 12.447], [1.171, 8.293, 10.514], [2.138, 6.81, 7.5], [0.862, 0.431, 10.122], [9.495, 9.317, 9.736], [6.729, 1.707, 12.166], [1.083, 6.51, 12.469], [9.245, 4.48, 8.208], [2.243, 1.184, 7.891], [7.773, 6.522, 7.576], [0.006, 5.476, 13.096], [4.878, 7.339, 11.562], [9.147, 3.828, 6.7], [1.614, 5.299, 5.442], [5.586, 1.227, 13.384], [8.038, 7.598, 5.239], [1.598, 0.23, 5.489], [6.657, 4.666, 8.835], [1.607, 3.85, 6.246], [4.051, 5.562, 8.758], [10.165, 6.702, 6.605], [6.602, 9.758, 5.718], [6.952, 2.732, 10.975], [1.216, 6.734, 6.165], [5.326, 7.574, 13.061], [8.953, 6.155, 12.79], [4.739, 9.716, 9.601], [2.69, 1.112, 6.322], [8.773, 5.16, 11.515], [3.312, 7.14, 11.45], [0.216, 9.578, 10.818], [5.215, 0.704, 10.121], [5.826, 8.703, 14.226], [8.066, 5.465, 8.756], [5.289, 3.305, 10.472], [10.209, 4.438, 11.767], [8.619, 6.443, 6.203], [5.19, 9.317, 8.09], [2.451, 5.576, 8.513], [8.099, 9.102, 5.869], [5.247, 3.408, 21.293], [3.778, 6.909, 22.68], [2.482, 1.662, 23.055], [4.153, 6.783, 17.421], [4.924, 8.658, 23.106], [6.716, 3.425, 17.404], [9.452, 3.47, 17.396], [7.777, 3.41, 21.103], [4.204, 3.437, 17.395], [6.364, 5.158, 21.584], [1.113, 1.662, 21.58], [1.479, 3.555, 17.467], [6.624, 5.139, 19.441], [9.151, 5.163, 19.283], [1.114, 8.66, 21.578], [0.099, 5.159, 17.884], [10.175, 1.658, 23.107], [2.82, -0.08, 18.986], [6.643, 6.866, 17.462], [2.483, 8.663, 23.053], [2.481, 5.165, 23.054], [3.777, -0.092, 22.683], [8.052, 3.391, 18.976], [1.411, 1.708, 19.376], [2.794, 3.399, 19.004], [1.473, -0.111, 17.524], [9.444, -0.068, 17.381], [3.916, 5.135, 19.326], [5.332, 8.688, 17.624], [2.527, 6.91, 21.096], [9.396, 6.813, 17.362], [4.922, 5.158, 23.106], [9.143, 8.647, 19.116], [7.732, 5.161, 23.059], [6.612, 1.685, 19.398], [5.384, 1.653, 17.762], [-0.003, 3.411, 21.294], [6.617, 8.652, 19.37], [-0.002, 6.911, 21.293], [10.176, 8.66, 23.106], [9.028, 6.91, 22.686], [9.139, 1.666, 19.145], [0.562, 1.691, 15.67], [5.326, 5.152, 17.9], [0.352, 8.713, 15.637], [0.148, 8.651, 17.633], [3.776, 3.408, 22.684], [7.778, -0.09, 21.101], [1.407, 8.617, 19.396], [7.734, 1.662, 23.06], [7.779, 6.909, 21.101], [0.174, 1.658, 17.649], [1.373, 5.165, 19.467], [6.365, 1.66, 21.586], [3.92, 8.658, 19.101], [6.671, -0.064, 17.436], [4.176, 0.003, 17.392], [2.527, -0.089, 21.097], [5.249, -0.09, 21.294], [9.03, -0.091, 22.684], [-0.001, -0.09, 21.29], [1.113, 5.162, 21.58], [2.778, 6.917, 18.988], [4.924, 1.659, 23.11], [6.365, 8.66, 21.583], [8.033, -0.1, 18.937], [5.251, 6.909, 21.292], [9.027, 3.41, 22.687], [7.733, 8.663, 23.058], [8.019, 6.944, 18.977], [2.525, 3.41, 21.099], [10.175, 5.16, 23.108], [9.006, -0.228, 14.978], [8.098, 3.064, 15.244], [1.419, 6.815, 17.474], [3.953, 1.689, 19.224], [8.026, 8.697, 12.046], [5.618, 10.11, 13.369], [2.577, 3.368, 15.253], [2.341, 7.024, 15.174], [4.979, 8.595, 15.55], [0.126, 1.89, 13.296], [7.865, 6.287, 15.421], [2.162, -0.18, 15.112]]}, "run_times": ["melt and quench of 2 cells with the learned potential PET-MAD, 64 runs (156 atoms): 1,839 to 5,260 s each on 4 vCPUs (AMD EPYC, Intel Xeon).", "r²SCAN relaxation, 122 runs (156 atoms): 89 to 1,435 s each on 16 vCPUs (AMD EPYC, Intel Xeon).", "HSE06 single point, 4 runs (156 atoms): 441 to 870 s each on 16 vCPUs (AMD EPYC, Intel Xeon)."]}